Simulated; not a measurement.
{"material": "P6₃/mmc Ru(10-10) on I4/mmm ZrH₂(101)", "family": "joints between two conductors", "design": {"substrate": "ZrH2", "film": "Ru", "fit": 1}, "method": "One abrupt interface between two stoichiometric slabs in vacuum, at 0 K, with the film strained to the substrate. Indices are on the axes of each space group's standard setting. Each crystal was relaxed beforehand in r²SCAN+rVV10 in VASP. The learned potential PET-MAD ranked its faces and endings, and with D3 chose the arrangement, and but for magnetic metals and some other magnets set the film's thinning and inner displacements and each slab's far face, which DFT holds as they are. r²SCAN+rVV10 in our DFT code (PAW, 480 eV, dipole correction) relaxed up to 6 Å on each side of the interface, and the same atoms of each slab alone, for up to three pairs of endings. The values are those of the pair with the highest work of separation less the cost of its two cuts, which is the potential's less what the bare slabs gain in DFT.", "check_against_measurements": {"summary": "The works were compared with published values for 30 pairs. The 6 pairs of solid elements, whose values rest on estimated surface energies, were 0.27 J/m² off (root mean square), but the 24 of a metal on a carbide, nitride or boride, mostly measured as liquid drops and then raised by 28% (the median by which the solid metals' calculated surface energies exceed their liquids' measured surface tensions), were 1.3 J/m² too high on average, and their differences hardly beat predicting none (1.15 against 1.26 J/m²). The work functions of 41 faces, nearly all of elements, were 0.31 eV off, and 0.11 eV too low on average. Works between other compounds, and the distance, are unchecked. About a fifth of the library was added after this comparison: most of its magnets, ordered alloys and semimetals, every crystal of over 24 atoms, and those with Pr, Nd or a noble gas.", "properties": {"work of separation": {"bar": "missed, with an error in a change of 1.18 J/m², against a bar of 0.45 and 1.44 for predicting no change", "least_change_taken_as_resolved": "1.45 J/m²"}, "contact potential": {"bar": "missed, with an error in a change of 0.41 eV, against a bar of 0.30 and 0.82 for predicting no change", "least_change_taken_as_resolved": "0.45 eV"}}}, "warnings": ["Nothing tests how far the two crystals would react in time, or whether this interface could be grown. Other faces, endings or oxygen contents can give very different values."], "substrate": {"formula": "ZrH2", "space_group": "I4/mmm", "lattice_lengths_A": [3.508, 3.508, 4.443], "face": "(101)", "cells_in_the_ending": 1, "outer_planes_before_relaxing": "H, Zr at 0.7 Å, H at 1.4 Å, H at 2.8 Å", "on_the_relaxed_bare_face": "each element's outermost atom lies at a depth of 0.0 Å for H and 0.9 Å for Zr", "bare_work_function_eV": 3.81}, "film": {"formula": "Ru", "space_group": "P6_3/mmc", "lattice_lengths_A": [2.699, 2.699, 4.267], "face": "(10-10)", "cells_in_the_ending": 1, "outer_planes_before_relaxing": "Ru, Ru at 0.8 Å, Ru at 2.3 Å", "note": "The lattice lengths are the unstrained crystal's, and the bare levels the strained film's.", "bare_work_function_eV": 4.89}, "fit": "6 cells of Ru(10-10) on 7 of ZrH₂(101), with [0001] along [31-3], in 69.5 Å² and 144 atoms; the film is strained by +2.1% and −1.5% in the plane and +0.1% along its normal", "values": {"work_of_separation_J_per_m2": 3.84, "shortest_distance_across_A": 1.77, "contact_potential_eV": 1.08}, "standard_errors": {}, "definitions": {"work_of_separation_J_per_m2": "The energy to part the interface into two relaxed slabs, with the film still strained.", "shortest_distance_across_A": "The shortest distance between an atom of the substrate and one of the film.", "contact_potential_eV": "The film's work function less the substrate's, on the bare faces that join."}, "search": ["the learned potential PET-MAD, with D3's dispersion, relaxed 32 placings, and has a work of separation of 3.69 J/m² for this one", "ZrH₂ ends, before relaxing and in one cell of its face, in H, Zr at 0.7 Å, H at 1.4 Å, H at 2.8 Å", "Ru ends, before relaxing and in one cell of its face, in Ru, Ru at 0.8 Å, Ru at 2.3 Å"], "other_endings": [], "bonding": "shortest distance across 1.77 Å (Ru–H, the film's atom first); contacts within 1.17 times their covalent radii and 0.7 Å of both atoms' shortest: Ru–H 8.6 per nm² at 1.77–1.91 Å, Ru–Zr 7.2 per nm² at 2.55–3.15 Å", "structure": {"cell_A": [[-8.142, 2.982, 0.0], [1.117, -8.946, 0.0], [0.0, 0.0, 34.56]], "symbols": "H Zr H H Zr H H Zr H H Zr H H Zr H H Zr H H Zr H H Zr H H Zr H H Zr H H Zr H H Zr H H Zr H H Zr H H Zr H H Zr H H Zr H H Zr H H Zr H H Zr H H Zr H H Zr H H Zr H H Zr H H Zr H H Zr H H Zr H H Zr H Ru Ru Ru Ru Ru Ru Ru Ru Ru Ru Ru Ru Ru Ru Ru Ru Ru Ru Ru Ru Ru Ru Ru Ru Ru Ru Ru Ru Ru Ru Ru Ru Ru Ru Ru Ru Ru Ru Ru Ru Ru Ru Ru Ru Ru Ru Ru Ru Ru Ru Ru Ru Ru Ru Ru Ru Ru Ru Ru Ru", "substrate_atoms": 84, "positions_from_the_learned_potential_A": [[-2.77, -4.48, 6.61], [-4.4, -3.47, 7.47], [-1.27, -5.41, 8.13], [-4.62, -3.33, 9.5], [-1.49, -5.27, 10.26], [-3.15, -4.24, 10.94], [-1.65, -5.16, 12.32], [-3.28, -4.13, 13.05], [-4.94, -3.15, 13.76], [-3.34, -4.05, 15.14], [-3.42, -6.07, 15.87], [-1.78, -5.08, 16.4], [-4.25, -1.49, 6.61], [-5.88, -0.49, 7.47], [-2.75, -2.43, 8.13], [-6.11, -0.35, 9.5], [-2.97, -2.29, 10.26], [-4.63, -1.26, 10.94], [-3.1, -2.2, 12.34], [-4.78, -1.2, 12.99], [-6.42, -0.13, 13.64], [-4.78, -1.23, 15.07], [-5.08, -3.15, 15.93], [-3.34, -2.08, 16.7], [-5.73, 1.49, 6.61], [-7.36, 2.5, 7.47], [-4.23, 0.55, 8.13], [-7.59, 2.63, 9.5], [-4.45, 0.69, 10.26], [-6.11, 1.72, 10.94], [-4.62, 0.77, 12.32], [-6.26, 1.84, 13.03], [-7.91, 2.83, 13.79], [-6.32, 1.88, 15.09], [-6.37, -0.15, 15.72], [-4.77, 0.93, 16.34], [-7.58, -1.49, 6.61], [-1.07, -3.47, 7.47], [-6.08, -2.43, 8.13], [-1.29, -3.33, 9.5], [-6.3, -2.29, 10.26], [0.18, -4.24, 10.94], [-6.46, -2.21, 12.33], [0.01, -4.12, 12.98], [-1.6, -3.11, 13.78], [-0.04, -4.02, 15.02], [-0.22, -6.0, 15.6], [-6.76, -2.04, 16.4], [-0.92, -1.49, 6.61], [-2.55, -0.49, 7.47], [-7.56, 0.55, 8.13], [-2.78, -0.35, 9.5], [-7.78, 0.69, 10.26], [-1.3, -1.26, 10.94], [0.22, -2.17, 12.33], [-1.43, -1.17, 13.03], [-3.09, -0.17, 13.64], [-1.49, -1.17, 15.12], [-1.61, -3.1, 16.14], [0.21, -2.12, 16.46], [-1.28, -7.46, 6.61], [-2.92, -6.45, 7.47], [0.22, -8.39, 8.13], [-3.14, -6.31, 9.5], [-0.0, -8.26, 10.26], [-1.67, -7.22, 10.94], [-0.15, -8.17, 12.33], [-1.83, -7.13, 12.96], [-3.46, -6.1, 13.73], [-1.88, -7.07, 14.99], [-3.18, -0.05, 15.73], [-0.4, -7.9, 16.27], [-6.1, -4.48, 6.61], [0.41, -6.45, 7.47], [-4.6, -5.41, 8.13], [0.19, -6.31, 9.5], [-4.82, -5.27, 10.26], [-6.48, -4.24, 10.94], [-4.94, -5.17, 12.34], [-6.6, -4.18, 13.0], [-0.12, -6.11, 13.56], [-6.71, -4.17, 15.09], [-8.02, 2.84, 16.08], [-5.14, -5.17, 16.4], [-6.26, -3.81, 27.95], [-3.73, -3.31, 27.3], [-5.76, -2.57, 25.78], [-3.24, -2.07, 25.0], [-6.26, -3.81, 23.42], [-3.73, -3.31, 22.66], [-5.77, -2.56, 21.06], [-3.25, -2.07, 20.37], [-6.28, -3.78, 18.8], [-3.67, -3.33, 18.13], [-2.19, -5.3, 27.95], [0.35, -4.8, 27.3], [-1.69, -4.06, 25.78], [-7.31, -0.58, 25.0], [-2.18, -5.3, 23.42], [0.35, -4.81, 22.66], [-1.69, -4.08, 21.1], [-7.29, -0.58, 20.36], [-2.17, -5.33, 18.75], [0.4, -4.78, 17.95], [-0.22, -0.33, 27.95], [-4.71, -5.8, 27.3], [-6.74, -5.05, 25.78], [-4.22, -4.56, 25.0], [-0.21, -0.33, 23.42], [-4.71, -5.8, 22.66], [-6.75, -5.04, 21.11], [-4.22, -4.56, 20.33], [-0.24, -0.29, 18.89], [-4.82, -5.76, 18.1], [-4.29, 1.16, 27.95], [-0.64, -7.29, 27.3], [-2.67, -6.54, 25.78], [-0.15, -6.05, 25.0], [-4.29, 1.16, 23.42], [-0.65, -7.28, 22.65], [-2.67, -6.55, 21.03], [-0.16, -6.05, 20.28], [-4.3, 1.14, 18.73], [-0.65, -7.32, 17.95], [-1.2, -2.81, 27.95], [-6.81, 0.66, 27.3], [-0.7, -1.57, 25.78], [-6.32, 1.9, 25.0], [-1.2, -2.81, 23.42], [-6.81, 0.66, 22.66], [-0.7, -1.57, 21.13], [-6.31, 1.91, 20.33], [-1.18, -2.87, 18.9], [-6.96, 0.74, 18.1], [-5.27, -1.32, 27.95], [-2.74, -0.83, 27.3], [-4.77, -0.08, 25.78], [-2.25, 0.41, 25.0], [-5.27, -1.32, 23.42], [-2.75, -0.82, 22.66], [-4.78, -0.07, 21.08], [-2.27, 0.42, 20.33], [-5.27, -1.29, 18.76], [-2.62, -0.91, 18.09]], "relaxed_positions_A": [[-2.77, -4.48, 6.61], [-4.4, -3.47, 7.47], [-1.27, -5.41, 8.13], [-4.62, -3.33, 9.5], [-1.49, -5.27, 10.26], [-3.15, -4.24, 10.94], [-1.66, -5.16, 12.31], [-3.29, -4.12, 13.08], [-4.95, -3.13, 13.77], [-3.36, -4.05, 15.14], [-3.45, -6.05, 15.88], [-1.82, -5.09, 16.53], [-4.25, -1.49, 6.61], [-5.88, -0.49, 7.47], [-2.75, -2.43, 8.13], [-6.11, -0.35, 9.5], [-2.97, -2.29, 10.26], [-4.63, -1.26, 10.94], [-3.11, -2.19, 12.33], [-4.8, -1.18, 12.99], [-6.44, -0.13, 13.64], [-4.79, -1.21, 15.09], [-5.11, -3.12, 15.94], [-3.36, -2.04, 16.74], [-5.73, 1.49, 6.61], [-7.36, 2.5, 7.47], [-4.23, 0.55, 8.13], [-7.59, 2.63, 9.5], [-4.45, 0.69, 10.26], [-6.11, 1.72, 10.94], [-4.63, 0.78, 12.31], [-6.28, 1.85, 13.04], [-7.92, 2.84, 13.8], [-6.33, 1.89, 15.09], [-6.38, -0.11, 15.73], [-4.75, 0.94, 16.5], [-7.58, -1.49, 6.61], [-1.07, -3.47, 7.47], [-6.08, -2.43, 8.13], [-1.29, -3.33, 9.5], [-6.3, -2.29, 10.26], [0.18, -4.24, 10.94], [-6.46, -2.21, 12.32], [-0.01, -4.11, 12.99], [-1.6, -3.09, 13.79], [-0.03, -4.01, 15.02], [-0.26, -5.98, 15.62], [-6.78, -2.01, 16.44], [-0.92, -1.49, 6.61], [-2.55, -0.49, 7.47], [-7.56, 0.55, 8.13], [-2.78, -0.35, 9.5], [-7.78, 0.69, 10.26], [-1.3, -1.26, 10.94], [0.22, -2.17, 12.32], [-1.44, -1.16, 13.05], [-3.1, -0.16, 13.64], [-1.51, -1.17, 15.12], [-1.63, -3.11, 16.1], [0.18, -2.1, 16.53], [-1.28, -7.46, 6.61], [-2.92, -6.45, 7.47], [0.22, -8.39, 8.13], [-3.14, -6.31, 9.5], [-0.0, -8.26, 10.26], [-1.67, -7.22, 10.94], [-0.16, -8.16, 12.32], [-1.86, -7.11, 12.95], [-3.48, -6.08, 13.73], [-1.9, -7.06, 14.99], [-3.19, -0.03, 15.72], [-0.42, -7.89, 16.31], [-6.1, -4.48, 6.61], [0.41, -6.45, 7.47], [-4.6, -5.41, 8.13], [0.19, -6.31, 9.5], [-4.82, -5.27, 10.26], [-6.48, -4.24, 10.94], [-4.95, -5.16, 12.34], [-6.62, -4.17, 13.02], [-0.14, -6.11, 13.58], [-6.74, -4.15, 15.12], [-8.06, 2.88, 16.07], [-5.18, -5.13, 16.46], [-6.28, -3.81, 27.94], [-3.75, -3.31, 27.28], [-5.78, -2.57, 25.76], [-3.26, -2.07, 24.99], [-6.28, -3.81, 23.41], [-3.75, -3.31, 22.65], [-5.79, -2.57, 21.05], [-3.27, -2.07, 20.35], [-6.3, -3.79, 18.77], [-3.7, -3.34, 18.11], [-2.21, -5.3, 27.94], [0.32, -4.81, 27.28], [-1.71, -4.06, 25.76], [-7.33, -0.58, 24.99], [-2.21, -5.3, 23.41], [0.33, -4.81, 22.65], [-1.69, -4.08, 21.08], [-7.32, -0.57, 20.34], [-2.19, -5.32, 18.73], [0.4, -4.79, 17.95], [-0.24, -0.33, 27.94], [-4.73, -5.8, 27.28], [-6.77, -5.06, 25.76], [-4.24, -4.56, 24.99], [-0.24, -0.33, 23.41], [-4.73, -5.8, 22.65], [-6.78, -5.04, 21.08], [-4.25, -4.55, 20.32], [-0.27, -0.29, 18.86], [-4.81, -5.76, 18.09], [-4.31, 1.16, 27.94], [-0.66, -7.29, 27.28], [-2.7, -6.55, 25.76], [-0.17, -6.05, 24.99], [-4.31, 1.16, 23.41], [-0.67, -7.29, 22.64], [-2.69, -6.55, 21.03], [-0.17, -6.05, 20.27], [-4.33, 1.14, 18.69], [-0.69, -7.33, 17.97], [-1.22, -2.82, 27.94], [-6.84, 0.66, 27.28], [-0.73, -1.58, 25.76], [-6.34, 1.9, 24.99], [-1.22, -2.82, 23.41], [-6.83, 0.65, 22.65], [-0.73, -1.57, 21.12], [-6.33, 1.9, 20.32], [-1.2, -2.87, 18.87], [-7.0, 0.75, 18.07], [-5.3, -1.33, 27.94], [-2.76, -0.83, 27.28], [-4.8, -0.09, 25.76], [-2.27, 0.41, 24.99], [-5.29, -1.33, 23.41], [-2.77, -0.83, 22.65], [-4.8, -0.08, 21.06], [-2.29, 0.4, 20.32], [-5.28, -1.3, 18.73], [-2.64, -0.91, 18.05]], "largest_force_eV_per_A": 0.076}, "run_times": ["structure search with the learned potential PET-MAD and D3 (144 atoms): 181 s on 16 vCPUs (Intel Xeon).", "r²SCAN+rVV10 relaxation of a slab in our DFT code, 3 runs (60 to 144 atoms): 73 to 143 s each on 16 vCPUs (AMD EPYC, Intel Xeon).", "r²SCAN+rVV10 single point of a slab in our DFT code, 3 runs (60 to 144 atoms): 59 to 166 s each on 16 vCPUs (AMD EPYC, Intel Xeon)."]}